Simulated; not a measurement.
{"formula": "Co7Al3", "space_group": "C2/m", "property": "relaxed structure and formation energy", "method": {"name": "r²SCAN", "program": "dft", "known_error": "On magnetic metals in our tests, it missed measured formation enthalpies by 0.08 eV per atom and volumes by 2% on average. Its competing phases and elements may have used one too. Put on one zero, their energies agreed within 0.13 meV per atom in nine of ten, but about one magnetic run in fifty ended in another state."}, "notes": ["A learned potential took the relaxation's first steps, and DFT finished it. No distortion of lower symmetry was looked for, except any that an order of spins or orbitals brings, so the crystal may be unstable against one.", "The hull is built from a list of measured and predicted phases of these elements, in the same method. Most of those were relaxed by a learned potential and then loosely by DFT, which in a few left the potential's cell as it was.", "In our tests the cohesive energies of 22 transition metals missed by 0.4 eV per atom on average, and a compound carries its elements' errors in proportion.", "The states at the Fermi level are averaged over about 0.1 eV.", "A label such as Co1 counts that element's sites, in the structure's order.", "The formation energy is relative to ferromagnetic fcc Co (lower in r²SCAN than its usual form) and fcc Al.", "Our list of phases has no other structure of this formula, so none was compared.", "r²SCAN puts the magnetic metals Cr, Fe and Co too low in energy beside many of their compounds, so one that has been made can seem unstable, most of all where that element is among its competing phases. In our tests, the formation energies of CoSb, Co₂P, Zr₂Co, HfCo₂, FeGe, FeSi and Cr₃Si lay about 0.1 to 0.2 eV per atom above measured ones, but those of Pt's alloys with Cr or Fe (CrPt₃, FePt, FePt₃ and Fe₃Pt) lay about as far below.", "r²SCAN can give a metal moments that are too large, or that the real one lacks, and can choose the wrong order."], "values": {"formation_energy_eV_per_atom": -0.288, "energy_above_hull_meV_per_atom": 34, "cohesive_energy_eV_per_atom": 4.67, "band_gap_eV": 0.0, "states_at_fermi_level_per_eV_per_atom": 0.51, "unenhanced_sommerfeld_coefficient_mJ_per_K2_per_mol_of_atoms": 1.2, "density_g_per_cm3": 7.17, "volume_Å3_per_atom": 11.42, "magnetic_order": "ferromagnetic", "kind_of_order_is_decided_in_this_method": true, "net_moment_μB_per_formula_unit": 10.59, "dimensions_of_bonding": 3, "is_polar": false, "nearest_neighbours_Å": {"Co–Co": 2.42, "Co–Al": 2.43}, "neighbours": {"Co1": "4 Al (2 at 2.46 and 2 at 2.48 Å) and 10 Co (4 at 2.46, 4 at 2.81 and 2 at 2.83 Å)", "Co2": "5 Al at 2.43 to 2.48 Å and 9 Co (3 at 2.45 and 6 at 2.80 to 2.88 Å)", "Co3": "9 Co (3 at 2.42 to 2.47 and 6 at 2.81 to 2.88 Å) and 5 Al (2 at 2.45 and 3 at 2.48 Å)", "Co4": "9 Co (8 at 2.42 to 2.47 and 1 at 2.84 Å) and 5 Al (1 at 2.82 and 4 at 2.84 Å)", "Al1": "12 Co (8 at 2.45 to 2.47 and 4 at 2.84 Å) and 2 Al at 2.85 Å", "Al2": "11 Co (8 at 2.43 to 2.48 and 3 at 2.82 to 2.84 Å) and 3 Al (2 at 2.82 and 1 at 2.85 Å)"}, "lowest_mixture_of_other_formulas": [{"formula": "CoAl", "space_group": "Pm-3m", "share_of_atoms": 0.6, "formation_energy_eV_per_atom": -0.537, "structure_is_from": "the Materials Project"}, {"formula": "Co", "share_of_atoms": 0.4}], "energy_above_that_mixture_meV_per_atom": 34}, "structure": {"cell": {"a": 12.051, "b": 4.012, "c": 4.911, "beta": 105.77}, "sites": [["Co", "2a", 0, 0, 0], ["Co", "4i", 0.2006, 0, 0.8057], ["Co", "4i", 0.4028, 0, 0.6054], ["Co", "4i", 0.4001, 0, 0.1003], ["Al", "2c", 0, 0, 0.5], ["Al", "4i", 0.2014, 0, 0.3009]], "relaxed_in": "r²SCAN", "before_relaxation": {"source": "a calculated one from the Alexandria database", "space_group": "C2/m", "cell": {"a": 11.866, "b": 4.046, "c": 4.921, "beta": 104.58}, "sites": [["Co", "2a", 0, 0, 0], ["Co", "4i", 0.1992, 0, 0.8026], ["Co", "4i", 0.3998, 0, 0.5945], ["Co", "4i", 0.4048, 0, 0.0922], ["Al", "2c", 0, 0, 0.5], ["Al", "4i", 0.2012, 0, 0.2942]]}}, "run_times": {"relaxation_and_ground_state": ["The learned potential PET-OMat, first guess at the structure, which DFT may not use (10 atoms): 9 s on 4 vCPUs (AMD EPYC).", "r²SCAN single point (10 atoms, 100 k-points, spin-polarised): 3 s on one H100 GPU.", "r²SCAN single point, 18 runs: from 12 s (10 atoms, 420 k-points, light settings) to 92 s (20 atoms, 216 k-points, spin-polarised, light settings) on 4 vCPUs, summing to 13 min.", "r²SCAN single point, 3 runs (spin-polarised): from 6 s (10 atoms, 450 k-points, light settings) to 43 s (20 atoms, 384 k-points) on 16 vCPUs, summing to 76 s.", "r²SCAN relaxation, 4 runs (spin-polarised): from 12 s (10 atoms, 360 k-points, 6 steps) to 31 s (20 atoms, 192 k-points, 6 steps) on 16 vCPUs (AMD EPYC), summing to 89 s.", "r²SCAN single point, with its SCF unconverged, 12 runs (spin-polarised, light settings): from 3.3 min to 15 min (both of those: 20 atoms, 225 k-points) on 4 vCPUs, summing to 77 min.", "r²SCAN single point, with its SCF unconverged, 2 runs (20 atoms, 216 k-points, spin-polarised, light settings): 3.2 to 5.5 min each on 16 vCPUs (AMD EPYC).", "r²SCAN single point, 5 runs (spin-polarised, light settings): from 45 s (10 atoms, 420 k-points) to 2.7 min (20 atoms, 225 k-points) on one H100 GPU, summing to 6.9 min.", "r²SCAN single point, 10 runs (spin-polarised, light settings): from 1.9 min (10 atoms, 420 k-points) to 7.4 min (20 atoms, 240 k-points) on 16 vCPUs, summing to 37 min.", "r²SCAN single point, 3 runs (20 atoms, spin-polarised, light settings): from 1.7 min (210 k-points) to 10 min (216 k-points) on 32 vCPUs, summing to 20 min.", "r²SCAN single point (20 atoms, 240 k-points, spin-polarised, light settings): 2.0 min on 4 vCPUs (AMD EPYC).", "r²SCAN single point with band energies, 2 runs (10 atoms, 800 k-points, bands at 258 k-points, spin-polarised): 28 to 29 s each on 16 vCPUs (Intel Xeon).", "Together these used 30 vCPU-hours and 6.9 min of an H100."]}}